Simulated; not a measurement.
{"material": "amorphous Sr₀.₆Ca₀.₄O₁ on GaN", "family": "amorphous insulators on GaN and silicon carbide", "design": {"channel": "GaN", "host": "Sr", "guest": "Ca", "share": 0.4, "nitrogen": 0}, "what": "one cell of amorphous Sr₀.₆Ca₀.₄O₁", "formula": "Ca21Sr31O52", "method": "Quenched from the melt with the learned potential PET-MAD, which also gave the vibrations, and relaxed with its cell in r²SCAN (our DFT code). The gap with vibrations is from one snapshot, so its difference from the gap at rest is noisy. A gap is at Γ. It passes over one filled level for every 20 anions, and up to as many empty ones that are spread over fewer than ten atoms. Our DFT code is version 0.2.0, and VASP is version 6.6.1, in our patched build r10. PET-MAD gives forces in two ways, as the gradient of its energy and by a quicker direct prediction, which needn't agree with it. This cell was quenched with the gradient, and the glasses in the method's own check against measurements with the direct forces. The optical permittivity is from r²SCAN in VASP.", "check_against_measurements": {"summary": "Barriers for holes were compared with 18 photoemission values from three groups, mostly of simple oxides on GaN. A change of insulator within one group's values was 0.63 eV off, against 1.03 eV for predicting no change, but among the metal oxides alone it was hardly better than predicting no change. Barriers for electrons failed the same check (1.6 eV off, no better than no change), and oxynitrides, the interface's own dipole and the other properties are unchecked.", "properties": {"barrier for holes": {"bar": "missed, with an error in a change of 0.63 eV, where 0.5 was allowed and predicting no change gives 1.03", "least_change_taken_as_resolved": "0.65 eV"}}, "failed": {"barrier for electrons": "an error in a change of 1.63 eV, against a bar of 0.50 and 1.60 for predicting no change"}}, "known_limit": "Against 12 measured cases on GaN and SiC, ten of this method's conduction edges were within about 0.8 eV, as often high as low. MgO's was about 3 eV too low, and that of an oxide of Al and Ti 1.5 eV too high. So a change in the barrier for electrons between insulators was no better than predicting none.", "caveats": ["By our own rule, a cell is partly crystallised if its cations' strongest Bragg peak is over half a perfect crystal's. Glassy ones have 0.15 to 0.4 of it, and some lie between.", "The hybrid's gaps of these glasses can miss those of real films by about 2 eV either way. Silica's is 9.9 eV against a measured 8.9 (Afanas'ev and Stesmans, 2000), and MgO's barriers on GaN are 2.3 eV for holes and 0.1 for electrons, against a measured 1.2 and 2.8 (Supardan and colleagues, 2019)."], "quench_ps": 13.8, "partly_crystallised": false, "density_g_cm3": 3.801, "optical_permittivity_zz": 3.332, "gap_ev": {"r2scan": 2.841, "hse06": 3.774, "dielectric_dependent_pbe0": 4.918, "dielectric_dependent_pbe0_with_vibrations": 4.699}, "cations": {"Ca": {"anions_around": 4.81, "median_bond_angstrom": 2.313}, "Sr": {"anions_around": 5.226, "median_bond_angstrom": 2.505}}, "largest_force_left_ev_angstrom": 0.03, "structure_from_learned_potential": {"lattice_angstrom": [[12.442, 0.0, 0.0], [0.0, 12.442, 0.0], [0.0, 0.0, 12.442]], "sites_fractional": [["O", 0.2118, 0.0493, 0.9286], ["Ca", 0.8264, 0.1808, 0.0645], ["Ca", 0.465, 0.8015, 0.2861], ["Ca", 0.678, 0.2863, 0.2826], ["Sr", 0.7392, 0.0099, 0.3876], ["O", 0.1623, 0.201, 0.6847], ["Sr", 0.5948, 0.2701, 0.9646], ["Ca", 0.7893, 0.7817, 0.2182], ["Ca", 0.3008, 0.9356, 0.8101], ["Sr", 0.2059, 0.3736, 0.5646], ["O", 0.4045, 0.7957, 0.4683], ["O", 0.382, 0.3241, 0.962], ["Ca", 0.2288, 0.4362, 0.0178], ["Sr", 0.607, 0.6555, 0.7384], ["Sr", 0.0732, 0.904, 0.9232], ["O", 0.6046, 0.5948, 0.9654], ["O", 0.4145, 0.7245, 0.122], ["O", 0.2598, 0.5022, 0.4238], ["Ca", 0.4213, 0.0663, 0.3069], ["O", 0.6752, 0.0917, 0.9688], ["Sr", 0.2753, 0.2112, 0.8494], ["Ca", 0.2967, 0.7442, 0.9868], ["O", 0.3394, 0.0501, 0.4709], ["O", 0.6674, 0.8286, 0.8376], ["O", 0.7985, 0.4242, 0.2824], ["Sr", 0.829, 0.5959, 0.5516], ["O", 0.8534, 0.1651, 0.4571], ["Sr", 0.7198, 0.4831, 0.1063], ["O", 0.3168, 0.9169, 0.2642], ["Ca", 0.254, 0.8859, 0.4317], ["O", 0.0877, 0.2538, 0.4203], ["Sr", 0.7822, 0.6755, 0.9318], ["Sr", 0.5004, 0.945, 0.5402], ["O", 0.0896, 0.988, 0.4228], ["Sr", 0.9541, 0.1041, 0.2822], ["O", 0.5655, 0.3634, 0.1533], ["O", 0.6891, 0.9781, 0.5839], ["Ca", 0.2627, 0.6325, 0.7661], ["Sr", 0.8192, 0.8649, 0.6931], ["Sr", 0.2642, 0.6301, 0.2596], ["O", 0.4165, 0.0361, 0.7162], ["Sr", 0.1084, 0.6117, 0.5055], ["Sr", 0.4186, 0.4031, 0.3427], ["O", 0.6246, 0.57, 0.5585], ["Sr", 0.4261, 0.6184, 0.511], ["O", 0.7456, 0.1283, 0.2201], ["Ca", 0.0935, 0.1532, 0.051], ["O", 0.6796, 0.855, 0.0931], ["O", 0.9739, 0.4951, 0.4459], ["Ca", 0.3159, 0.9854, 0.086], ["O", 0.3043, 0.5693, 0.9323], ["O", 0.0758, 0.5064, 0.1543], ["Sr", 0.1558, 0.3724, 0.2777], ["O", 0.8936, 0.9152, 0.2775], ["Sr", 0.7891, 0.4193, 0.8154], ["O", 0.4798, 0.598, 0.3118], ["O", 0.6099, 0.3564, 0.7898], ["O", 0.9735, 0.5243, 0.9007], ["O", 0.3756, 0.3299, 0.6496], ["Ca", 0.3343, 0.1545, 0.6126], ["O", 0.1975, 0.7884, 0.8211], ["O", 0.9798, 0.2515, 0.1554], ["O", 0.9234, 0.7947, 0.8812], ["Sr", 0.968, 0.8293, 0.4346], ["O", 0.4256, 0.6028, 0.7038], ["Ca", 0.9215, 0.5599, 0.2811], ["Sr", 0.4624, 0.54, 0.0987], ["Ca", 0.4012, 0.27, 0.1354], ["Sr", 0.6556, 0.5443, 0.3717], ["O", 0.8017, 0.6084, 0.7468], ["O", 0.9481, 0.0649, 0.9819], ["Ca", 0.9716, 0.3942, 0.0468], ["Sr", 0.9979, 0.1503, 0.812], ["O", 0.3114, 0.4431, 0.175], ["Ca", 0.2028, 0.1229, 0.3543], ["O", 0.1168, 0.3055, 0.9405], ["Ca", 0.6164, 0.023, 0.142], ["O", 0.9556, 0.7347, 0.6013], ["O", 0.1347, 0.7445, 0.3657], ["O", 0.7917, 0.3469, 0.9988], ["Ca", 0.9869, 0.6649, 0.7651], ["Sr", 0.0528, 0.3984, 0.7797], ["O", 0.5652, 0.9589, 0.3264], ["Ca", 0.5489, 0.7746, 0.0022], ["O", 0.8114, 0.6816, 0.3697], ["Sr", 0.1084, 0.8897, 0.2287], ["O", 0.1487, 0.7997, 0.0683], ["O", 0.4513, 0.097, 0.1263], ["Sr", 0.7756, 0.1502, 0.634], ["O", 0.9129, 0.031, 0.6968], ["Sr", 0.4344, 0.4464, 0.8192], ["O", 0.1528, 0.0702, 0.189], ["Sr", 0.5595, 0.3845, 0.6034], ["O", 0.1387, 0.5336, 0.6806], ["Sr", 0.558, 0.9896, 0.8416], ["Sr", 0.7989, 0.938, 0.9611], ["Ca", 0.9168, 0.3316, 0.4104], ["O", 0.3286, 0.239, 0.3003], ["O", 0.8973, 0.2897, 0.7229], ["O", 0.8505, 0.638, 0.1213], ["Sr", 0.0319, 0.1152, 0.5549], ["O", 0.4155, 0.8877, 0.9377], ["O", 0.5891, 0.3521, 0.421], ["Sr", 0.0259, 0.653, 0.0387]]}, "structure_after_r2scan": {"lattice_angstrom": [[12.556, 0.234, 0.068], [0.234, 12.365, -0.439], [0.068, -0.439, 12.374]], "sites_fractional": [["O", 0.1979, 0.0394, 0.9242], ["Ca", 0.8253, 0.1808, 0.0635], ["Ca", 0.4671, 0.8079, 0.2917], ["Ca", 0.6771, 0.2861, 0.2685], ["Sr", 0.7424, 0.0221, 0.3943], ["O", 0.1758, 0.2164, 0.6927], ["Sr", 0.6093, 0.2707, 0.9381], ["Ca", 0.7856, 0.7856, 0.2293], ["Ca", 0.2999, 0.9224, 0.8112], ["Sr", 0.2104, 0.3828, 0.5555], ["O", 0.4169, 0.8124, 0.4769], ["O", 0.3971, 0.3205, 0.9514], ["Ca", 0.225, 0.4345, 0.0214], ["Sr", 0.6027, 0.6565, 0.7401], ["Sr", 0.073, 0.8904, 0.9457], ["O", 0.599, 0.5847, 0.9524], ["O", 0.4174, 0.7237, 0.1229], ["O", 0.252, 0.5091, 0.4225], ["Ca", 0.4286, 0.0789, 0.3114], ["O", 0.6757, 0.0912, 0.973], ["Sr", 0.2812, 0.1934, 0.8613], ["Ca", 0.2964, 0.7337, 0.9883], ["O", 0.3535, 0.0712, 0.4754], ["O", 0.6653, 0.83, 0.8392], ["O", 0.7889, 0.424, 0.2678], ["Sr", 0.8164, 0.6034, 0.537], ["O", 0.8561, 0.1816, 0.4548], ["Sr", 0.7178, 0.4837, 0.0975], ["O", 0.321, 0.9289, 0.2752], ["Ca", 0.2655, 0.9079, 0.4471], ["O", 0.0945, 0.2693, 0.4167], ["Sr", 0.7778, 0.6723, 0.9313], ["Sr", 0.5108, 0.9619, 0.5453], ["O", 0.1025, 0.0121, 0.4313], ["Sr", 0.9537, 0.0964, 0.2808], ["O", 0.5699, 0.3623, 0.1407], ["O", 0.6967, 0.988, 0.5871], ["Ca", 0.25, 0.6249, 0.7629], ["Sr", 0.8128, 0.8708, 0.6961], ["Sr", 0.2683, 0.6362, 0.2693], ["O", 0.4074, 0.0473, 0.7378], ["Sr", 0.0924, 0.619, 0.5026], ["Sr", 0.4089, 0.4049, 0.3417], ["O", 0.6132, 0.5697, 0.554], ["Sr", 0.4206, 0.6326, 0.5178], ["O", 0.7542, 0.1197, 0.2175], ["Ca", 0.089, 0.148, 0.0556], ["O", 0.6807, 0.8492, 0.0935], ["O", 0.9629, 0.5017, 0.4283], ["Ca", 0.3121, 0.9771, 0.0982], ["O", 0.2918, 0.5561, 0.9231], ["O", 0.0711, 0.5024, 0.1476], ["Sr", 0.1547, 0.3798, 0.2734], ["O", 0.8996, 0.9088, 0.3085], ["Sr", 0.8064, 0.4107, 0.8046], ["O", 0.4626, 0.6004, 0.314], ["O", 0.6486, 0.3107, 0.7501], ["O", 0.9644, 0.5123, 0.8964], ["O", 0.3835, 0.3487, 0.6388], ["Ca", 0.3434, 0.1707, 0.6248], ["O", 0.1975, 0.7842, 0.831], ["O", 0.9739, 0.2552, 0.1682], ["O", 0.9223, 0.7848, 0.8903], ["Sr", 0.9836, 0.882, 0.4881], ["O", 0.4192, 0.6117, 0.7118], ["Ca", 0.9052, 0.5616, 0.2725], ["Sr", 0.4609, 0.5327, 0.0978], ["Ca", 0.4118, 0.2658, 0.1235], ["Sr", 0.6386, 0.5411, 0.3631], ["O", 0.7955, 0.5977, 0.7394], ["O", 0.9456, 0.0604, 0.9784], ["Ca", 0.9705, 0.3863, 0.0437], ["Sr", 0.0169, 0.1191, 0.8068], ["O", 0.3128, 0.4458, 0.1727], ["Ca", 0.205, 0.1274, 0.3464], ["O", 0.121, 0.2962, 0.9532], ["Ca", 0.6189, 0.0215, 0.1465], ["O", 0.941, 0.7351, 0.6017], ["O", 0.1517, 0.7633, 0.3979], ["O", 0.7936, 0.341, 0.9876], ["Ca", 0.9716, 0.6476, 0.7584], ["Sr", 0.0731, 0.3819, 0.7834], ["O", 0.5718, 0.9659, 0.3272], ["Ca", 0.5446, 0.7701, 0.0059], ["O", 0.7753, 0.6709, 0.3577], ["Sr", 0.1093, 0.8794, 0.2516], ["O", 0.15, 0.7822, 0.084], ["O", 0.4509, 0.0863, 0.1224], ["Sr", 0.7809, 0.1599, 0.6442], ["O", 0.9333, 0.0157, 0.6645], ["Sr", 0.4332, 0.4496, 0.8146], ["O", 0.1394, 0.0529, 0.1857], ["Sr", 0.5673, 0.3814, 0.5903], ["O", 0.1222, 0.5322, 0.6752], ["Sr", 0.5443, 0.9898, 0.8643], ["Sr", 0.7967, 0.9318, 0.9677], ["Ca", 0.9185, 0.334, 0.3756], ["O", 0.3231, 0.2412, 0.2832], ["O", 0.9275, 0.2699, 0.7253], ["O", 0.8459, 0.6386, 0.1165], ["Sr", 0.0304, 0.1601, 0.557], ["O", 0.4083, 0.8783, 0.9432], ["O", 0.5787, 0.3455, 0.4051], ["Sr", 0.0213, 0.6452, 0.0352]]}, "run_times": ["r²SCAN and HSE06 on the channel's crystal in our DFT code (4 atoms): 11 s on 16 vCPUs (Intel Xeon).", "melt and quench of the insulator on the channel with PET-MAD, 10 runs (287 atoms): 1,364 to 3,311 s each on 16 vCPUs (AMD EPYC).", "r²SCAN relaxation of the stack in our DFT code, 10 runs (377 atoms): 478 to 1,811 s each on 16 vCPUs (AMD EPYC, Intel Xeon).", "melt, quench and vibrations of the glass with PET-MAD, on its energy's gradient, 6 runs (104 atoms): 2,896 to 4,049 s each on 4 vCPUs (AMD EPYC).", "r²SCAN relaxation of the glass in our DFT code, 6 runs (104 atoms): 181 to 706 s each on 16 vCPUs (AMD EPYC).", "levels of the glass in our DFT code, once with HSE06 and twice with dielectric-dependent PBE0, 6 runs (104 atoms): 268 to 475 s each on 16 vCPUs (AMD EPYC, Intel Xeon)."]}